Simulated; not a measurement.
{"material": "amorphous SiO₂/largely crystalline HfO₂ with an oxide layer of 75% Ti and 25% Tc", "family": "dipole layers between amorphous silica and largely crystalline hafnia", "design": {"dopant": "Tc", "codopant": "Ti", "share": 75}, "added_cations_1e14_per_cm2": {"Tc": 1.81, "Ti": 5.44}, "method": "Learned potentials made this structure. NEP89 quenched the two films, and PET-MAD relaxed them, and then, with every mass set to 25 u, melted the middle of the stack at 5000 K, held it at 3200 K for 4.5 ps, cooled it to 1400 K in 9 ps and then to 100 K, and relaxed it. r²SCAN at 500 eV (PAW, Γ point, dipole correction) then relaxed it for up to 12 steps, towards 0.12 eV/Å. Atoms tagged 0 stayed where the potentials put them, and those tagged 2 moved as one body. The undoped stacks' and crystalline oxides' values were calculated beforehand in the DFT code, with the same PAW files. A threshold shift is the vacuum step of a blank, which is the same stack with a layer of HfO₂, less this stack's. In trials with Tc alone, no chain of bonds joined the silica to the hafnia in 8 of 11 cells. The shift of such a cell is that of two separate faces with the oxide between them, and not of a bonded gate stack.", "check_against_measurements": "This method missed its check: for six elements, differences between mean shifts were 0.32 V off, where 0.25 was allowed and predicting no change gives 0.44. That supports a large change's direction, and not its size. The other quantities are unchecked. No measured shift was compared for Tc. Measured with Ti alone, in other stacks: about +0.25 V for 1 nm of its oxide (Maeng et al., Applied Physics Letters 96, 082905, 2010).", "limits": "There is no silicon channel, gate metal or fixed charge, and the layer was put at the interface by hand. The potentials have no explicit long-range electrostatics. PET-MAD's energies favour large dipoles more than r²SCAN's do, so it probably exaggerates differences between layers. The slab's free faces can set its gap. The melt's height is fixed by an assumed volume for each oxide, which the added thickness mostly repeats.", "note": "This is one small glass. Its step scatters from glass to glass by 0.6 to 1.2 V, depending on the layer, so only the mean of many is a prediction. A state's shares are as the DFT code divides it among the atoms, and another division would give other shares.", "zero_of_the_shifts": "The blank only adds HfO₂ to HfO₂, which should shift nothing, yet its vacuum step lies 0.26 ± 0.05 V from that of the stack with no layer, for an unknown cause. So the zero of these shifts is unsure by about that much, and those from the blank were mostly more negative than the measured ones.", "threshold_shift_of_all_cells_V": {"mean": -0.349, "standard_error": 0.079, "cells": 114, "mean_from_the_stack_with_no_layer": -0.101}, "left_out_of_the_mean_because": "the gap was under 0.2 eV", "r2SCAN": {"vacuum_step_hafnia_less_silica_eV": -2.111, "slab_gap_eV": 0.014, "highest_filled_state_shares": {"Si": 0.04, "O": 0.96, "Hf": 0.0, "Ti": 0.0, "Tc": 0.0}, "lowest_empty_state_shares": {"Si": 0.0, "O": 0.42, "Hf": 0.01, "Ti": 0.05, "Tc": 0.51}, "threshold_shift_V": 0.258, "largest_force_left_eV_per_angstrom": 0.113, "dopants": {"Tc": {"effective_coordination_number": 3.92, "oxygen_bond_angstrom": 1.738, "share_of_its_oxygens_on_Si": 0.0, "share_of_its_oxygens_on_Hf": 0.62}, "Ti": {"effective_coordination_number": 4.45, "oxygen_bond_angstrom": 1.878, "share_of_its_oxygens_on_Si": 0.35, "share_of_its_oxygens_on_Hf": 0.57}}, "Si_O_Si_bridges": 41, "oxygens_on_one_Si": 14, "O_O_bonds": 0}, "structure_from_the_learned_potentials": {"cell_angstrom": [10.5, 10.5, 30.0], "elements": "Si Si Si O O O O O Si O O O O O O O O O Si O Si O O O Si O O O O O Si O Si O O Si Si O Si Si Si O O O Si O O O Si O O Si O Si Si O O O O O O O O Si O O O Si Si O Si Si Hf O O Hf Hf O Hf O O O O O O Hf O Hf O Hf Hf O O Hf Hf O O O O Hf O O Hf O O O O Hf Hf Hf O Hf O O O O O Hf O O O O O Hf O Hf Hf O Hf O O O Hf O Hf O O O O O Hf O O O O O Ti O O O O Ti Ti O O O O O O Tc O Ti O O Ti Tc Ti O O O O", "tags": "101000110010010110110100101010110101100011110110011011010001100101011000122122212221121222221212122211121121112211112121112121221111222221211121111111111111111111111111111", "positions_angstrom": [[6.444, 8.246, 11.174], [5.356, 6.507, 6.009], [5.325, 2.057, 9.295], [4.18, 5.397, 5.848], [1.628, 4.806, 5.777], [1.114, 8.47, 7.943], [5.283, 1.066, 10.573], [9.504, 6.231, 13.618], [8.049, 5.33, 6.221], [6.78, 2.412, 8.674], [9.589, 1.901, 13.058], [6.089, 2.103, 6.157], [2.906, 4.525, 8.073], [1.531, 2.791, 12.324], [0.042, 10.028, 6.145], [7.181, 2.649, 14.002], [5.254, 8.197, 12.31], [6.75, 5.894, 5.416], [3.076, 3.882, 9.527], [7.72, 7.449, 11.837], [1.043, 8.726, 6.351], [5.754, 7.841, 9.812], [2.514, 9.02, 5.792], [9.442, 9.755, 8.477], [0.609, 1.93, 9.596], [4.476, 9.098, 7.696], [0.543, 0.918, 10.926], [7.927, 3.803, 6.73], [2.503, 9.511, 12.476], [8.487, 1.21, 6.926], [9.459, 4.248, 10.854], [2.062, 2.607, 9.571], [0.017, 8.71, 9.101], [0.278, 4.954, 11.457], [3.513, 2.834, 6.136], [0.536, 1.544, 12.443], [8.162, 2.594, 12.731], [0.571, 7.324, 5.691], [4.574, 1.642, 6.509], [4.758, 7.742, 8.529], [5.266, 9.632, 16.724], [8.448, 4.04, 12.094], [7.092, 9.709, 10.95], [6.08, 0.264, 13.076], [0.358, 5.767, 6.13], [9.92, 2.942, 10.017], [0.829, 8.85, 10.522], [5.62, 6.753, 7.592], [9.351, 6.058, 8.656], [2.765, 4.725, 10.888], [8.708, 5.106, 9.757], [4.083, 9.208, 6.115], [4.613, 3.432, 9.719], [1.675, 4.368, 12.021], [9.804, 0.37, 7.349], [9.638, 7.412, 9.44], [4.896, 7.964, 5.39], [0.142, 5.61, 7.751], [4.504, 1.344, 8.113], [7.563, 1.73, 11.513], [1.221, 6.566, 15.326], [0.369, 1.413, 8.053], [4.37, 0.25, 5.691], [2.196, 6.416, 13.958], [9.456, 5.36, 5.394], [1.663, 7.173, 12.628], [3.315, 7.041, 8.696], [1.149, 8.618, 12.079], [6.47, 0.561, 11.537], [8.207, 6.273, 7.542], [3.06, 4.377, 6.449], [7.349, 2.369, 7.138], [2.996, 0.365, 19.247], [9.952, 5.223, 24.554], [6.455, 8.03, 24.609], [10.372, 0.191, 18.028], [1.205, 9.181, 24.178], [9.954, 10.473, 24.555], [8.202, 3.931, 24.183], [2.035, 4.872, 13.524], [1.204, 7.711, 22.788], [1.202, 5.187, 22.596], [2.952, 5.224, 24.549], [8.451, 9.855, 18.233], [2.877, 1.532, 20.962], [2.954, 1.348, 23.079], [3.722, 6.74, 14.345], [8.206, 9.18, 24.182], [6.45, 2.781, 24.61], [6.453, 1.344, 23.084], [1.203, 3.931, 24.177], [8.201, 2.46, 22.796], [4.837, 5.632, 19.035], [2.954, 6.597, 23.079], [9.746, 5.879, 19.365], [4.712, 10.437, 22.597], [8.595, 4.173, 19.427], [2.954, 8.034, 24.605], [4.709, 5.188, 22.598], [4.704, 3.931, 24.18], [2.475, 1.78, 16.377], [2.668, 6.761, 20.88], [1.182, 8.298, 20.663], [8.204, 7.71, 22.793], [10.23, 9.67, 20.067], [8.726, 6.63, 16.007], [8.203, 5.184, 22.599], [1.726, 8.06, 16.967], [8.197, 8.401, 16.757], [1.404, 2.887, 20.549], [4.706, 7.712, 22.791], [9.951, 1.345, 23.082], [6.377, 6.206, 20.943], [0.873, 4.642, 19.613], [1.246, 1.576, 18.982], [7.724, 1.196, 20.117], [8.203, 10.435, 22.6], [5.781, 1.411, 14.638], [6.453, 5.221, 24.556], [9.989, 2.26, 21.058], [3.211, 7.12, 17.702], [4.165, 2.251, 18.504], [1.202, 10.436, 22.595], [2.66, 5.77, 19.155], [9.957, 8.033, 24.605], [8.19, 9.835, 20.31], [4.707, 9.181, 24.18], [1.201, 2.46, 22.788], [6.229, 7.189, 19.209], [10.274, 0.712, 16.061], [2.779, 9.366, 20.418], [6.455, 3.16, 21.02], [6.455, 6.595, 23.083], [4.704, 2.462, 22.79], [9.953, 6.596, 23.081], [6.454, 10.471, 24.558], [2.955, 10.474, 24.548], [10.244, 8.787, 16.757], [2.952, 2.783, 24.603], [4.34, 10.125, 17.907], [5.117, 4.531, 20.721], [6.517, 8.847, 20.186], [9.954, 2.783, 24.607], [10.01, 6.937, 21.002], [10.071, 5.084, 17.389], [6.82, 7.46, 14.394], [8.553, 7.731, 13.412], [1.769, 9.25, 15.238], [4.498, 9.238, 15.274], [0.898, 7.184, 18.807], [6.149, 8.328, 17.242], [8.23, 2.837, 20.658], [10.41, 9.87, 14.954], [2.746, 4.372, 17.334], [9.3, 2.134, 17.845], [1.699, 9.798, 18.006], [6.295, 0.289, 16.195], [10.277, 8.88, 13.005], [3.191, 4.082, 20.353], [8.899, 3.679, 17.193], [8.63, 9.176, 14.861], [9.962, 5.651, 15.284], [4.871, 3.036, 15.872], [9.462, 3.782, 15.461], [2.749, 10.353, 14.046], [3.568, 2.89, 17.012], [5.144, 7.874, 14.057], [1.056, 0.64, 13.716], [7.268, 4.002, 17.074], [3.853, 1.234, 14.12], [8.119, 7.012, 18.564]]}, "structure_after_r2SCAN": {"cell_angstrom": [10.5, 10.5, 30.0], "elements": "Si Si Si O O O O O Si O O O O O O O O O Si O Si O O O Si O O O O O Si O Si O O Si Si O Si Si Si O O O Si O O O Si O O Si O Si Si O O O O O O O O Si O O O Si Si O Si Si Hf O O Hf Hf O Hf O O O O O O Hf O Hf O Hf Hf O O Hf Hf O O O O Hf O O Hf O O O O Hf Hf Hf O Hf O O O O O Hf O O O O O Hf O Hf Hf O Hf O O O Hf O Hf O O O O O Hf O O O O O Ti O O O O Ti Ti O O O O O O Tc O Ti O O Ti Tc Ti O O O O", "tags": "101000110010010110110100101010110101100011110110011011010001100101011000122122212221121222221212122211121121112211112121112121221111222221211121111111111111111111111111111", "positions_angstrom": [[6.465, 8.39, 11.138], [5.356, 6.507, 6.009], [5.318, 2.084, 9.277], [4.18, 5.397, 5.848], [1.628, 4.806, 5.777], [1.114, 8.47, 7.943], [5.232, 1.108, 10.562], [9.637, 6.421, 13.37], [8.049, 5.33, 6.221], [6.78, 2.412, 8.674], [9.465, 1.72, 13.004], [6.089, 2.103, 6.157], [2.906, 4.525, 8.073], [1.205, 3.081, 12.26], [0.042, 10.028, 6.145], [7.185, 2.844, 13.899], [5.222, 8.421, 12.224], [6.75, 5.894, 5.416], [3.118, 3.902, 9.525], [7.692, 7.65, 11.941], [1.043, 8.726, 6.351], [5.787, 7.891, 9.794], [2.514, 9.02, 5.792], [9.442, 9.755, 8.477], [0.661, 1.997, 9.546], [4.476, 9.098, 7.696], [0.533, 1.01, 10.878], [7.927, 3.803, 6.73], [2.53, 9.724, 12.373], [8.487, 1.21, 6.926], [9.566, 4.372, 10.793], [2.148, 2.594, 9.574], [0.017, 8.71, 9.101], [0.348, 5.262, 11.223], [3.513, 2.834, 6.136], [0.449, 1.689, 12.351], [8.183, 2.664, 12.661], [0.571, 7.324, 5.691], [4.574, 1.642, 6.509], [4.758, 7.742, 8.529], [5.168, 9.933, 16.556], [8.747, 4.065, 12.139], [7.123, 9.847, 10.86], [6.152, 0.412, 13.024], [0.358, 5.767, 6.13], [10.037, 3.09, 9.928], [0.832, 8.944, 10.487], [5.62, 6.753, 7.592], [9.351, 6.058, 8.656], [2.833, 4.751, 10.884], [8.643, 5.137, 9.756], [4.083, 9.208, 6.115], [4.662, 3.487, 9.692], [1.636, 4.599, 11.94], [9.804, 0.37, 7.349], [9.649, 7.412, 9.444], [4.896, 7.964, 5.39], [0.142, 5.61, 7.751], [4.504, 1.344, 8.113], [7.49, 1.943, 11.398], [1.255, 6.852, 15.205], [0.369, 1.413, 8.053], [4.37, 0.25, 5.691], [2.259, 6.613, 13.887], [9.456, 5.36, 5.394], [1.776, 7.366, 12.545], [3.315, 7.041, 8.696], [1.193, 8.788, 12.034], [6.487, 0.685, 11.468], [8.207, 6.273, 7.542], [3.06, 4.377, 6.449], [7.349, 2.369, 7.138], [2.92, 0.81, 19.011], [9.914, 5.661, 24.292], [6.417, 8.468, 24.347], [10.297, 0.645, 17.808], [1.167, 9.619, 23.916], [9.916, 10.911, 24.293], [8.164, 4.368, 23.92], [2.013, 5.073, 13.455], [1.166, 8.149, 22.525], [1.164, 5.624, 22.334], [2.914, 5.661, 24.287], [8.354, 10.314, 17.995], [2.834, 1.99, 20.709], [2.916, 1.785, 22.817], [3.781, 6.909, 14.297], [8.167, 9.618, 23.92], [6.412, 3.218, 24.348], [6.414, 1.782, 22.822], [1.165, 4.369, 23.915], [8.163, 2.897, 22.534], [4.793, 6.045, 18.79], [2.916, 7.035, 22.817], [9.702, 6.335, 19.089], [4.674, 10.874, 22.335], [8.542, 4.62, 19.145], [2.916, 8.471, 24.343], [4.671, 5.625, 22.336], [4.666, 4.369, 23.918], [2.44, 2.23, 16.15], [2.626, 7.205, 20.62], [1.132, 8.737, 20.42], [8.166, 8.148, 22.531], [10.15, 10.091, 19.846], [8.871, 7.274, 15.486], [8.164, 5.622, 22.337], [1.622, 8.474, 16.784], [8.052, 8.929, 16.471], [1.358, 3.343, 20.295], [4.668, 8.149, 22.529], [9.913, 1.783, 22.82], [6.356, 6.589, 20.699], [0.824, 5.067, 19.294], [1.192, 2.023, 18.748], [7.656, 1.628, 19.903], [8.165, 10.872, 22.338], [5.786, 1.624, 14.511], [6.415, 5.659, 24.294], [9.941, 2.719, 20.799], [3.163, 7.607, 17.504], [4.089, 2.714, 18.288], [1.164, 10.874, 22.333], [2.621, 6.205, 18.908], [9.918, 8.47, 24.343], [8.119, 10.258, 20.061], [4.669, 9.619, 23.918], [1.163, 2.898, 22.526], [6.217, 7.567, 18.965], [10.265, 1.178, 15.86], [2.715, 9.819, 20.189], [6.419, 3.607, 20.782], [6.417, 7.032, 22.821], [4.666, 2.899, 22.528], [9.915, 7.034, 22.819], [6.416, 10.909, 24.296], [2.917, 10.911, 24.286], [10.132, 9.254, 16.567], [2.913, 3.221, 24.341], [4.27, 10.613, 17.655], [5.063, 4.947, 20.472], [6.482, 9.226, 19.95], [9.916, 3.22, 24.345], [9.954, 7.362, 20.747], [9.911, 5.597, 17.105], [6.765, 7.921, 14.462], [8.628, 7.964, 13.477], [1.721, 9.608, 15.092], [4.381, 9.578, 15.11], [0.838, 7.606, 18.58], [6.006, 8.637, 17.099], [8.182, 3.271, 20.406], [10.369, 10.309, 14.772], [2.803, 4.848, 17.019], [9.21, 2.556, 17.658], [1.62, 10.227, 17.802], [6.369, 0.414, 16.007], [10.349, 9.064, 12.975], [3.128, 4.532, 20.123], [8.772, 4.108, 17.007], [8.588, 9.685, 14.611], [10.006, 5.965, 15.056], [4.906, 3.332, 15.668], [9.354, 4.133, 15.278], [2.802, 10.615, 13.908], [3.558, 3.319, 16.761], [5.106, 8.166, 13.973], [1.135, 0.923, 13.601], [7.133, 4.398, 16.866], [3.885, 1.529, 13.932], [8.096, 7.452, 18.236]]}, "run_times": ["melt and quench of 2 cells with the learned potential PET-MAD, 64 runs (171 atoms): 2,274 to 5,690 s each on 4 vCPUs (AMD EPYC, Intel Xeon).", "r²SCAN relaxation, 128 runs (171 atoms): 137 to 883 s each on 16 vCPUs (AMD EPYC, Intel Xeon).", "HSE06 single point, 3 runs (171 atoms): 1,009 to 1,162 s each on 16 vCPUs (AMD EPYC)."]}